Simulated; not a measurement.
{"series": "Permittivity and gap: Ruddlesden–Popper Sr₅Ti₄O₁₃ with 2 M for Sr in 2 formula units, in the lowest arrangement found, stress-free", "what_changes": "M", "about": "These values are gathered from the members' own records, and the series may have further members that aren't given here. A pair of members is compared in the methods that have both. The methods disagree on it if two put it in opposite orders, each by more than any stated margin, and it's otherwise too close to tell if one is within that margin. Signs are counted likewise. A percentage is null where the mean size is within the margin. Agreement between methods doesn't show that they're right.", "quantities": [{"quantity": "1000 over the mean static permittivity", "methods_and_checks": ["DFT in VASP at 0 K, in small ordered cells, from structures that the learned potential PET-MAD proposed. Each functional has its own relaxations. A ferroelectric cell's permittivity is that of one frozen domain. So a dopant or strain that makes it more polar can lower it here, and yet raise it at room temperature, by bringing the Curie point nearer. No such permittivity has a check against measurements. Of the checks against measurements that bear on such cells, r²SCAN+rVV10 passed 2 and missed 3, as the members' records say. It missed the check of changes with doping and alloying. A doped cell is one arrangement in one shape of cell, either of which can decide the sign of a change."], "members": [{"member": "Ba", "note": "As the cell repeats, its added Ba atoms form endless sheets of sites under 4 Å apart. By formal charges, its ions' shifts give a polarisation in µC/cm² of 4.6 in r²SCAN+rVV10, 6.8 in PBEsol and 1.1 in the LDA. Its own record lists a doubt.", "r²SCAN+rVV10": 3.4, "PBEsol": 4.7, "LDA": 1.7}, {"member": "Ca", "note": "As the cell repeats, its added Ca atoms form endless sheets of sites under 4 Å apart. By formal charges, its ions' shifts give a polarisation in µC/cm² of 5.6 in r²SCAN+rVV10, 6.9 in PBEsol and 6.1 in the LDA. Its own record lists a doubt.", "r²SCAN+rVV10": 5.2, "PBEsol": 2.7, "LDA": 8.2}, {"member": "Pb", "note": "As the cell repeats, its added Pb atoms form endless rows of sites under 4 Å apart. Its own record lists a doubt.", "r²SCAN+rVV10": 4.7, "PBEsol": 3.0, "LDA": 6.1}], "agreement": {"margin": 0.3, "all methods": {"on_each_member's_sign": {"agree": 3, "disagree": 0}, "on_each_pair's_order": {"agree": 0, "disagree": 2, "too_close_to_tell": 1}}, "PBEsol against r²SCAN+rVV10": {"on_each_member's_sign": {"agree": 3, "disagree": 0}, "on_each_pair's_order": {"agree": 0, "disagree": 2, "too_close_to_tell": 1}, "mean_difference": -0.967, "mean_absolute_difference_as_percent_of_the_mean_size": 41.4, "mean_absolute_difference_in_changes_between_members_as_percent_of_their_mean_size": 211.1}, "LDA against r²SCAN+rVV10": {"on_each_member's_sign": {"agree": 3, "disagree": 0}, "on_each_pair's_order": {"agree": 3, "disagree": 0}, "mean_difference": 0.9, "mean_absolute_difference_as_percent_of_the_mean_size": 45.9, "mean_absolute_difference_in_changes_between_members_as_percent_of_their_mean_size": 261.1}}}, {"quantity": "the permittivity between fields of ±1 MV/cm along the most polarisable axis", "methods_and_checks": ["DFT in VASP at 0 K, in small ordered cells, from structures that the learned potential PET-MAD proposed. Each functional has its own relaxations. Of the checks against measurements that bear on such cells, r²SCAN+rVV10 passed none and missed 1, as the members' records say. A doped cell is one arrangement in one shape of cell, either of which can decide the sign of a change."], "members": [{"member": "Ba", "note": "As the cell repeats, its added Ba atoms form endless sheets of sites under 4 Å apart. The field switches it in r²SCAN+rVV10 and PBEsol. Its own record lists a doubt.", "r²SCAN+rVV10": 191.0, "PBEsol": 210.0, "LDA": 168.0}, {"member": "Ca", "note": "As the cell repeats, its added Ca atoms form endless sheets of sites under 4 Å apart. Its own record lists a doubt.", "r²SCAN+rVV10": 141.0, "PBEsol": 154.0, "LDA": 120.0}, {"member": "Pb", "note": "As the cell repeats, its added Pb atoms form endless rows of sites under 4 Å apart. Its own record lists a doubt.", "r²SCAN+rVV10": 166.0, "PBEsol": 183.0, "LDA": 151.0}], "agreement": {"margin": 5.0, "all methods": {"on_each_member's_sign": {"agree": 3, "disagree": 0}, "on_each_pair's_order": {"agree": 3, "disagree": 0}}, "PBEsol against r²SCAN+rVV10": {"on_each_member's_sign": {"agree": 3, "disagree": 0}, "on_each_pair's_order": {"agree": 3, "disagree": 0}, "mean_difference": 16.3, "mean_absolute_difference_as_percent_of_the_mean_size": 9.8, "mean_absolute_difference_in_changes_between_members_as_percent_of_their_mean_size": 12.0}, "LDA against r²SCAN+rVV10": {"on_each_member's_sign": {"agree": 3, "disagree": 0}, "on_each_pair's_order": {"agree": 3, "disagree": 0}, "mean_difference": -19.7, "mean_absolute_difference_as_percent_of_the_mean_size": 11.8, "mean_absolute_difference_in_changes_between_members_as_percent_of_their_mean_size": 16.0}}}, {"quantity": "the gap, in eV", "methods_and_checks": ["DFT in VASP at 0 K, in small ordered cells, from structures that the learned potential PET-MAD proposed. Each functional has its own relaxations, but for the hybrids and any G₀W₀, which are on the r²SCAN+rVV10 structures. Of the checks against measurements that bear on such cells, HSE06 passed 1 and missed none, as the members' records say. A doped cell is one arrangement in one shape of cell, either of which can decide the sign of a change."], "members": [{"member": "Ba", "note": "As the cell repeats, its added Ba atoms form endless sheets of sites under 4 Å apart. Its own record lists a doubt.", "r²SCAN+rVV10": 2.11, "PBEsol": 1.74, "LDA": 1.72, "HSE06": 3.23, "dielectric-dependent hybrid": 3.24}, {"member": "Ca", "note": "As the cell repeats, its added Ca atoms form endless sheets of sites under 4 Å apart. Its own record lists a doubt.", "r²SCAN+rVV10": 2.23, "PBEsol": 1.84, "LDA": 1.85, "HSE06": 3.36, "dielectric-dependent hybrid": 3.38}, {"member": "Pb", "note": "As the cell repeats, its added Pb atoms form endless rows of sites under 4 Å apart. Its own record lists a doubt.", "r²SCAN+rVV10": 1.92, "PBEsol": 1.62, "LDA": 1.48, "HSE06": 2.75, "dielectric-dependent hybrid": 2.79}], "agreement": {"margin": 0.02, "all methods": {"on_each_member's_sign": {"agree": 3, "disagree": 0}, "on_each_pair's_order": {"agree": 3, "disagree": 0}}, "PBEsol against r²SCAN+rVV10": {"on_each_member's_sign": {"agree": 3, "disagree": 0}, "on_each_pair's_order": {"agree": 3, "disagree": 0}, "mean_difference": -0.353, "mean_absolute_difference_as_percent_of_the_mean_size": 16.9, "mean_absolute_difference_in_changes_between_members_as_percent_of_their_mean_size": 29.0}, "LDA against r²SCAN+rVV10": {"on_each_member's_sign": {"agree": 3, "disagree": 0}, "on_each_pair's_order": {"agree": 3, "disagree": 0}, "mean_difference": -0.403, "mean_absolute_difference_as_percent_of_the_mean_size": 19.3, "mean_absolute_difference_in_changes_between_members_as_percent_of_their_mean_size": 19.4}, "HSE06 against r²SCAN+rVV10": {"on_each_member's_sign": {"agree": 3, "disagree": 0}, "on_each_pair's_order": {"agree": 3, "disagree": 0}, "mean_difference": 1.03, "mean_absolute_difference_as_percent_of_the_mean_size": 49.2, "mean_absolute_difference_in_changes_between_members_as_percent_of_their_mean_size": 96.8}, "dielectric-dependent hybrid against r²SCAN+rVV10": {"on_each_member's_sign": {"agree": 3, "disagree": 0}, "on_each_pair's_order": {"agree": 3, "disagree": 0}, "mean_difference": 1.05, "mean_absolute_difference_as_percent_of_the_mean_size": 50.3, "mean_absolute_difference_in_changes_between_members_as_percent_of_their_mean_size": 90.3}}}]}